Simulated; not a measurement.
{"formula": "ZnC2S2O6F6", "space_group": "R-3", "property": "electronic permittivity and Born charges", "method": {"name": "HSE06 perturbation theory, with the ions held, on the structure from r²SCAN+rVV10", "program": "dft", "known_error": "In our tests of HSE06 on 19 crystals without moments, the electronic permittivity was typically 2% from the measured one, and at worst 35% too low."}, "notes": ["The indices and the reflectance, at normal incidence, hold well below the gap and above the vibrations, and the polarisability is by Clausius and Mossotti's relation. A single permittivity is a mean over directions, and the single index and the reflectance follow from the mean electronic permittivity. The principal indices are listed lowest first, and the birefringence is their spread.", "Tensors have x along a and y in the plane of a and b, and a Born tensor is that of the atom at its site's listed position, with a row for each direction of the field.", "The structure's stability wasn't tested in HSE06.", "The remaining notes are on the crystal's structure and ground state.", "The gap in r²SCAN+rVV10 is typically 20 to 30% too narrow, by our tests."], "structure": {"cell": {"a": 4.868, "c": 30.664}, "sites": [["Zn", "3a", 0, 0, 0], ["C", "6c", 0, 0, 0.2212], ["S", "6c", 0, 0, 0.2814], ["O", "18f", 0.0311, 0.39, 0.3738], ["F", "18f", 0.0212, 0.2675, 0.2068]], "relaxed_in": "r²SCAN+rVV10", "starting_structure": "a calculated one from the Materials Cloud three-dimensional crystals database, as copied in the data set Massive Atomic Diversity"}, "values": {"electronic_permittivity": 2.21, "refractive_index": 1.49, "principal_refractive_indices": [1.47, 1.494, 1.494], "birefringence": 0.024, "reflectance_below_the_gap": 0.038, "electronic_polarisability_Å3_per_formula_unit": 14.4, "electronic_permittivity_tensor": [[2.23, 0, 0], [0, 2.23, 0], [0, 0, 2.16]], "born_charges_e": [{"site": "Zn", "mean": 2.48, "tensor": [[2.68, -0.41, 0], [0.41, 2.68, 0], [0, 0, 2.09]]}, {"site": "C", "mean": 1.93, "tensor": [[1.86, -0.01, 0], [0.01, 1.86, 0], [0, 0, 2.07]]}, {"site": "S", "mean": 2.95, "tensor": [[3.39, 0.37, 0], [-0.37, 3.39, 0], [0, 0, 2.07]]}, {"site": "O", "mean": -1.36, "tensor": [[-1.53, -0.64, -0.43], [-0.55, -1.53, -0.36], [-0.42, -0.39, -1.02]]}, {"site": "F", "mean": -0.68, "tensor": [[-0.45, 0.28, -0.17], [0.29, -0.88, 0.36], [-0.16, 0.31, -0.71]]}]}, "ground_state": {"method": "r²SCAN+rVV10", "program": "dft", "energy_above_hull_meV_per_atom": 127, "magnetic_order": "none"}, "run_times": {"this_property": ["HSE06 single point (17 atoms, 16 k-points): 12 s on 16 vCPUs (AMD EPYC).", "HSE06 DFPT permittivity and Born charges with their ground state (17 atoms, 16 k-points): 2.6 min on 16 vCPUs (AMD EPYC).", "Together these used 45 vCPU-minutes."]}}